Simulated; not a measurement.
{"formula": "MgMn2Ge4O12", "space_group": "C2", "property": "relaxed structure and formation energy", "method": {"name": "r²SCAN+U (U = 1.7 eV on Mn)", "program": "dft", "known_error": "On oxides and halides with a U in our tests, it missed measured formation enthalpies by 0.03 eV per atom and volumes by 1% on average. Its competing phases and elements may have used any of our builds. Put on one zero, their energies agreed within 0.13 meV per atom in nine of ten, but about one magnetic run in fifty ended in another state."}, "notes": ["A learned potential took the relaxation's first steps, and DFT finished it. No distortion of lower symmetry was looked for, except any that an order of spins or orbitals brings, so the crystal may be unstable against one.", "The hull is built from a list of measured and predicted phases of these elements, in the same method. Most of those were relaxed by a learned potential and then loosely by DFT, which in a few left the potential's cell as it was.", "The energies of the metals with a U, and of O₂, F₂ and Cl₂, each have a shift that is fitted to measured formation enthalpies.", "A label such as Mn1 counts that element's sites, in the structure's order.", "The formation energy is relative to hcp Mg, Mn's fitted energy, diamond Ge and O₂'s fitted energy.", "Our list of phases has no other structure of this formula, so none was compared.", "The relaxed crystal is itself among the listed phases, one from the Materials Project.", "In our tests on oxides, the gap in r²SCAN with a U missed measured ones by 0.5 eV on average, and was about as often too wide as too narrow.", "r²SCAN+U can choose the wrong magnetic order, or give one to a crystal that really has none."], "caution": "Some of these results are doubtful; see the notes after them.", "values": {"formation_energy_eV_per_atom": -2.015, "energy_above_hull_meV_per_atom": 65, "band_gap_eV": 1.16, "gap_is_direct": false, "least_direct_gap_eV": 1.18, "density_g_per_cm3": 4.5, "volume_Å3_per_atom": 11.96, "magnetic_order": "ferromagnetic", "kind_of_order_is_decided_in_this_method": false, "net_moment_μB_per_formula_unit": 8.0, "dimensions_of_bonding": 3, "is_polar": true, "nearest_neighbours_Å": {"Ge–O": 1.71, "Mn–O": 1.87, "Mg–O": 2.07}, "neighbours": {"Mg": "6 O (2 at 2.07, 2 at 2.16 and 2 at 2.27 Å)", "Mn1": "6 O (2 at 1.87, 2 at 2.03 and 2 at 2.23 Å) [MnO₆ octahedron, uneven bonds, angles 80 to 106°]", "Mn2": "6 O (2 at 1.92, 2 at 1.93 and 2 at 2.29 Å) [MnO₆ octahedron, uneven bonds, angles 80 to 100°]", "Ge1 and Ge2": "4 O at 1.71 to 1.80 Å [GeO₄ tetrahedron, angles 91 to 120°]", "O1": "1 Ge at 1.73 Å and 2 Mn at 1.93 and 2.23 Å", "O2": "1 Ge at 1.76 Å, 2 Mn at 2.03 and 2.29 Å and 1 Mg at 2.07 Å", "O3": "1 Ge at 1.74 Å, 1 Mn at 1.92 Å (Ge–O–Mn 143°) and 1 Mg at 2.27 Å", "O4": "2 Ge at 1.74 and 1.75 Å (132° apart)", "O5": "2 Ge at 1.77 and 1.80 Å (134° apart) and 1 Mg at 2.16 Å", "O6": "1 Ge at 1.71 Å and 1 Mn at 1.87 Å (Ge–O–Mn 145°)"}, "shortest_distances_of_other_pairs_Å": {"Mg–Ge": 3.07, "Mg–Mn": 3.16, "Mn–Mn": 3.19, "Ge–Ge": 3.19, "Mn–Ge": 3.26}, "lowest_mixture_of_other_formulas": [{"formula": "GeO2", "space_group": "P4_2/mnm", "share_of_atoms": 0.474, "formation_energy_eV_per_atom": -1.917, "structure_is_from": "the Materials Project"}, {"formula": "Mn2O3", "space_group": "Pbca", "share_of_atoms": 0.263, "formation_energy_eV_per_atom": -2.018, "structure_is_from": "the Materials Project"}, {"formula": "MgGeO3", "space_group": "C2/c", "share_of_atoms": 0.263, "formation_energy_eV_per_atom": -2.44, "structure_is_from": "the Materials Project"}], "energy_above_that_mixture_meV_per_atom": 65}, "structure": {"cell": {"a": 9.841, "b": 8.628, "c": 5.644, "beta": 108.42}, "sites": [["Mg", "2a", 0, -0.0014, 0], ["Mn", "2a", 0, 0.3647, 0], ["Mn", "2b", 0, 0.1934, 0.5], ["Ge", "4c", 0.1993, 0.6846, 0.9763], ["Ge", "4c", 0.2041, 0.8681, 0.4884], ["O", "4c", 0.1106, 0.3543, 0.4105], ["O", "4c", 0.112, 0.185, 0.9217], ["O", "4c", 0.121, 0.0473, 0.4079], ["O", "4c", 0.1259, 0.7736, 0.6866], ["O", "4c", 0.1332, 0.8041, 0.1703], ["O", "4c", 0.1492, 0.4954, 0.9884]], "relaxed_in": "r²SCAN+U (U = 1.7 eV on Mn)", "before_relaxation": {"source": "a calculated one from the Materials Project", "space_group": "C2", "cell": {"a": 10.008, "b": 8.764, "c": 5.703, "beta": 108.81}, "sites": [["Mg", "2a", 0, 0, 0], ["Mn", "2a", 0, 0.3676, 0], ["Mn", "2b", 0, 0.191, 0.5], ["Ge", "4c", 0.2006, 0.6854, 0.9772], ["Ge", "4c", 0.205, 0.8673, 0.489], ["O", "4c", 0.1104, 0.3531, 0.4094], ["O", "4c", 0.1109, 0.1862, 0.9187], ["O", "4c", 0.119, 0.0441, 0.4043], ["O", "4c", 0.1268, 0.7694, 0.683], ["O", "4c", 0.1338, 0.8059, 0.1675], ["O", "4c", 0.1517, 0.4973, 0.9954]]}}, "notes_on_the_results": {"notes": ["Another state ties with parallel spins, which are shown by convention.", "Through its 6 O, Mg shares edges with 3 Mn and 2 Ge, and corners with 4 Ge. Through its 6 O, Mn1 shares edges with 1 Mg and 2 Mn, and corners with 6 Ge. Through its 6 O, Mn2 shares edges with 2 Mg and 2 Mn, and corners with 6 Ge. Through its 4 O, Ge1 shares corners with 2 Mg, 3 Mn and 2 Ge (Ge–O–Ge 132 to 134°). Through its 4 O, Ge2 shares an edge with 1 Mg, and corners with 3 Mn and 2 Ge (Ge–O–Ge 132 to 134°).", "The magnetic order is undecided, since the lowest states are too close to rank with confidence.", "The gap depends on the order: in r²SCAN+U and on the same k-points, another state, with opposed spins and no net moment, has a gap that is 0.07 eV wider.", "Occupations of the d shells' natural orbitals, out of 1 for each spin, with U = 1.7 eV on Mn: Mn1, majority 1.00 × 2, 0.99, 0.98, 0.43 and minority 0.23, 0.14, 0.08, 0.07, 0.06; Mn2, majority 1.00 × 2, 0.99, 0.98, 0.44 and minority 0.25, 0.13, 0.09, 0.06, 0.05.", "The electrons with a U may settle in several states, and this is the lowest that a search found in this cell.", "The band gap is indirect, from a point near k = (0.66, 0, −0.08) to Γ. Both edges of the gap belong to the majority spin. The least direct gap within one spin lies at Γ. Here k is in the reciprocal axes of the conventional cell."]}, "run_times": {"relaxation_and_ground_state": ["The learned potential PET-OMat, first guess at the structure, which DFT may not use (19 atoms): 8 s on 4 vCPUs (AMD EPYC).", "r²SCAN+U single point, 10 runs (19 atoms, spin-polarised): from 14 s (30 k-points, light settings) to 29 s (45 k-points) on 4 vCPUs (AMD EPYC), summing to 3.8 min.", "r²SCAN+U single point, 13 runs (spin-polarised): from 14 s (38 atoms, 24 k-points, light settings) to 80 s (38 atoms, 120 k-points) on 16 vCPUs (AMD EPYC), summing to 6.8 min.", "r²SCAN+U search for the lowest filling of the orbitals, 2 runs (19 atoms, 12 k-points, spin-polarised, light settings): 13 to 42 s each on 4 vCPUs (AMD EPYC).", "r²SCAN+U relaxation (19 atoms, 45 k-points, spin-polarised, 7 steps): 25 s on 16 vCPUs (AMD EPYC).", "r²SCAN+U single point with band energies, 3 runs (19 atoms, 240 k-points, spin-polarised): from 35 s (bands at 17 k-points) to 49 s (bands at 106 k-points) on 16 vCPUs (AMD EPYC), summing to 2.0 min.", "Together these used 2.8 vCPU-hours."]}}